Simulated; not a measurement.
{"material": "amorphous Y₀.₇Nd₀.₃O₁.₅ on monolayer WSe₂", "family": "amorphous insulators on monolayer channels", "design": {"channel": "WSe2", "host": "Y", "guest": "Nd", "share": 0.3, "nitrogen": 0}, "what": "one cell of amorphous Y₀.₇Nd₀.₃O₁.₅", "formula": "Nd12Y28O60", "method": "Quenched from the melt with the learned potential PET-MAD, which also gave the vibrations, and relaxed with its cell in r²SCAN (our DFT code). The gap with vibrations is from one snapshot, so its difference from the gap at rest is noisy. A gap is at Γ. It passes over one filled level for every 20 anions, and up to as many empty ones that are spread over fewer than ten atoms. The optical permittivity is from r²SCAN in VASP.", "check_against_measurements": {"summary": "This method failed its check, against 20 barriers for holes by photoemission on MoS₂ and WS₂ of one or more layers. A change of insulator was 1.31 eV off (root mean square), where 0.5 was allowed and predicting no change gives 1.28. The values were 1.0 eV off, and the worst, one each of TiO₂ and ZnO, 2.5 eV. Three changes of channel on silica were 0.95 eV off, against 0.57. Six conduction edges by internal photoemission were from 0.4 eV too low to 1.4 eV too high. These figures are from before hydrogen was tethered to the anions in the melt. The channel's gap, which the barrier for electrons subtracts, is unchecked, as are the density, the permittivity and the bonds.", "properties": {}}, "known_limit": "Where our DFT code holds a lanthanide's 4f shell in the core, it uses pslibrary's PAW files with an added f projector. That projector was set by agreement with VASP, so a repeat in VASP isn't wholly independent.", "caveats": ["The learned potential treated Nd as La. DFT has Nd with its 4f shell in the core, so the edges leave out any 4f levels.", "By our own rule, a cell is partly crystallised if its cations' strongest Bragg peak is over half a perfect crystal's. Glassy ones have 0.15 to 0.4 of it, and some lie between.", "The hybrid's gaps of these glasses can miss those of real films by about 2 eV either way. Silica's is 9.9 eV against a measured 8.9 (Afanas'ev and Stesmans, 2000)."], "quench_ps": 13.8, "partly_crystallised": false, "density_g_cm3": 5.375, "optical_permittivity_zz": 3.833, "gap_ev": {"r2scan": 3.967, "hse06": 4.956, "dielectric_dependent_pbe0": 5.784, "dielectric_dependent_pbe0_with_vibrations": 5.342}, "cations": {"Nd": {"anions_around": 6.25, "median_bond_angstrom": 2.42}, "Y": {"anions_around": 5.964, "median_bond_angstrom": 2.283}}, "largest_force_left_ev_angstrom": 0.053, "structure_from_learned_potential": {"lattice_angstrom": [[11.816, 0.0, 0.0], [0.0, 11.816, 0.0], [0.0, 0.0, 11.816]], "sites_fractional": [["Nd", 0.0864, 0.679, 0.0516], ["Nd", 0.3946, 0.967, 0.3133], ["Nd", 0.5978, 0.5453, 0.7941], ["Y", 0.8346, 0.5417, 0.9839], ["Y", 0.0725, 0.0845, 0.741], ["O", 0.7603, 0.2906, 0.6012], ["O", 0.6925, 0.9063, 0.9714], ["Y", 0.9046, 0.611, 0.5701], ["O", 0.0347, 0.3306, 0.3669], ["O", 0.7887, 0.2194, 0.3196], ["O", 0.0044, 0.4375, 0.6303], ["O", 0.3523, 0.6998, 0.5914], ["O", 0.2247, 0.4171, 0.9049], ["Nd", 0.5355, 0.0139, 0.8747], ["O", 0.481, 0.5784, 0.3922], ["O", 0.8436, 0.7599, 0.6778], ["O", 0.7031, 0.5391, 0.375], ["O", 0.4821, 0.4338, 0.9142], ["Y", 0.3661, 0.5229, 0.5363], ["O", 0.4991, 0.1859, 0.6919], ["Y", 0.4147, 0.1774, 0.1131], ["O", 0.4959, 0.0725, 0.444], ["Nd", 0.3414, 0.6576, 0.2829], ["O", 0.0649, 0.6692, 0.6517], ["Y", 0.6489, 0.4303, 0.5237], ["O", 0.022, 0.8816, 0.5173], ["Y", 0.8753, 0.2139, 0.4785], ["Y", 0.6235, 0.72, 0.3655], ["O", 0.0748, 0.2255, 0.1434], ["O", 0.9696, 0.5069, 0.1545], ["O", 0.7083, 0.7386, 0.1911], ["O", 0.9581, 0.5925, 0.3937], ["O", 0.1507, 0.9089, 0.7221], ["Y", 0.6099, 0.1693, 0.3278], ["O", 0.6058, 0.8291, 0.5044], ["Y", 0.857, 0.0919, 0.9191], ["Y", 0.8336, 0.8457, 0.084], ["Y", 0.1117, 0.0322, 0.4478], ["O", 0.9798, 0.4749, 0.8753], ["O", 0.467, 0.5733, 0.1411], ["Y", 0.5776, 0.4516, 0.2496], ["O", 0.7615, 0.5218, 0.6483], ["O", 0.2159, 0.5671, 0.1583], ["O", 0.2712, 0.9378, 0.4819], ["O", 0.9491, 0.7409, 0.1843], ["Y", 0.0024, 0.8022, 0.7761], ["Y", 0.6696, 0.1313, 0.6623], ["Y", 0.9991, 0.7973, 0.3542], ["O", 0.8497, 0.257, 0.0173], ["O", 0.027, 0.1546, 0.5634], ["Y", 0.2031, 0.2608, 0.279], ["O", 0.5202, 0.0599, 0.2053], ["O", 0.9212, 0.9713, 0.7921], ["Nd", 0.3617, 0.0938, 0.5874], ["O", 0.6959, 0.151, 0.8488], ["O", 0.6926, 0.654, 0.944], ["O", 0.4599, 0.1862, 0.9393], ["O", 0.0492, 0.97, 0.2925], ["O", 0.2528, 0.4403, 0.6602], ["Y", 0.4897, 0.8224, 0.6435], ["Y", 0.7807, 0.887, 0.5504], ["Y", 0.0985, 0.5158, 0.3162], ["O", 0.2409, 0.4419, 0.4116], ["O", 0.2242, 0.2034, 0.6952], ["O", 0.5618, 0.7357, 0.7806], ["O", 0.1558, 0.7015, 0.8678], ["Nd", 0.5539, 0.7518, 0.0644], ["Y", 0.1273, 0.5316, 0.768], ["Y", 0.8326, 0.6018, 0.2547], ["Y", 0.144, 0.3212, 0.5516], ["O", 0.1655, 0.8575, 0.0646], ["O", 0.907, 0.7416, 0.9389], ["O", 0.5671, 0.2836, 0.1632], ["O", 0.2327, 0.1833, 0.4446], ["O", 0.7385, 0.4696, 0.1378], ["O", 0.2696, 0.0935, 0.2068], ["O", 0.4777, 0.7928, 0.2598], ["O", 0.9171, 0.0041, 0.0709], ["O", 0.1333, 0.0892, 0.9287], ["Y", 0.0979, 0.0264, 0.119], ["Nd", 0.3752, 0.3195, 0.7817], ["Nd", 0.6462, 0.2998, 0.982], ["Y", 0.3415, 0.4702, 0.0448], ["O", 0.4318, 0.8854, 0.9849], ["O", 0.5032, 0.4529, 0.6393], ["O", 0.7728, 0.0683, 0.5162], ["O", 0.9589, 0.221, 0.8087], ["O", 0.7407, 0.4306, 0.8709], ["O", 0.3225, 0.3323, 0.1568], ["Nd", 0.2587, 0.8902, 0.8933], ["Nd", 0.0764, 0.2903, 0.9561], ["O", 0.3986, 0.9529, 0.7382], ["Nd", 0.8966, 0.3122, 0.1937], ["Y", 0.1888, 0.7878, 0.5652], ["Y", 0.7325, 0.8023, 0.8231], ["Y", 0.8684, 0.3769, 0.7424], ["O", 0.6572, 0.9438, 0.7076], ["O", 0.8161, 0.7655, 0.4136], ["O", 0.5657, 0.3327, 0.3946], ["O", 0.1667, 0.7031, 0.3818]]}, "structure_after_r2scan": {"lattice_angstrom": [[11.656, 0.066, -0.184], [0.066, 11.624, 0.292], [-0.184, 0.292, 11.823]], "sites_fractional": [["Nd", 0.0894, 0.6828, 0.059], ["Nd", 0.4193, 0.9576, 0.3487], ["Nd", 0.5907, 0.5507, 0.7893], ["Y", 0.8373, 0.5414, 0.9757], ["Y", 0.0667, 0.0799, 0.7338], ["O", 0.7394, 0.2974, 0.5959], ["O", 0.7066, 0.9311, 0.9537], ["Y", 0.8884, 0.6126, 0.5626], ["O", 0.0445, 0.331, 0.3519], ["O", 0.7966, 0.2573, 0.3203], ["O", 0.9652, 0.405, 0.591], ["O", 0.348, 0.7034, 0.6168], ["O", 0.2253, 0.4042, 0.9145], ["Nd", 0.5338, 0.0262, 0.8636], ["O", 0.4842, 0.5847, 0.4253], ["O", 0.836, 0.7625, 0.6746], ["O", 0.7004, 0.5354, 0.3636], ["O", 0.4818, 0.4382, 0.9168], ["Y", 0.3512, 0.5332, 0.5525], ["O", 0.4815, 0.1824, 0.7085], ["Y", 0.4367, 0.1593, 0.1276], ["O", 0.5095, 0.0829, 0.4853], ["Nd", 0.3448, 0.6439, 0.2892], ["O", 0.0557, 0.6597, 0.6536], ["Y", 0.6228, 0.4427, 0.5171], ["O", 0.0212, 0.8846, 0.5131], ["Y", 0.8794, 0.2516, 0.4834], ["Y", 0.6229, 0.7189, 0.3654], ["O", 0.0905, 0.2226, 0.1358], ["O", 0.9724, 0.5085, 0.1475], ["O", 0.7073, 0.7467, 0.1915], ["O", 0.9574, 0.5929, 0.3903], ["O", 0.1469, 0.9031, 0.7236], ["Y", 0.6359, 0.1612, 0.3489], ["O", 0.5887, 0.8462, 0.4835], ["Y", 0.8469, 0.0857, 0.9083], ["Y", 0.8342, 0.8471, 0.0777], ["Y", 0.1103, 0.0358, 0.439], ["O", 0.9777, 0.465, 0.8607], ["O", 0.4721, 0.5706, 0.147], ["Y", 0.5916, 0.43, 0.2358], ["O", 0.7394, 0.5303, 0.6409], ["O", 0.2194, 0.5584, 0.1609], ["O", 0.2762, 0.9395, 0.4937], ["O", 0.9517, 0.7413, 0.186], ["Y", 0.9985, 0.796, 0.7748], ["Y", 0.6439, 0.1384, 0.6352], ["Y", 0.999, 0.7942, 0.3561], ["O", 0.8568, 0.2543, 0.0063], ["O", 0.0247, 0.1511, 0.5551], ["Y", 0.2195, 0.2593, 0.2773], ["O", 0.5433, 0.0474, 0.2395], ["O", 0.9152, 0.9652, 0.7866], ["Nd", 0.3484, 0.0987, 0.5975], ["O", 0.6915, 0.1673, 0.8307], ["O", 0.6881, 0.6628, 0.9483], ["O", 0.4665, 0.1866, 0.95], ["O", 0.0481, 0.9679, 0.288], ["O", 0.237, 0.4425, 0.6687], ["Y", 0.4832, 0.8371, 0.6364], ["Y", 0.7723, 0.8983, 0.5438], ["Y", 0.098, 0.5142, 0.3153], ["O", 0.2459, 0.4483, 0.4177], ["O", 0.2174, 0.2065, 0.6997], ["O", 0.5638, 0.7412, 0.7685], ["O", 0.1602, 0.6972, 0.8773], ["Nd", 0.5495, 0.7469, 0.0691], ["Y", 0.1326, 0.535, 0.7858], ["Y", 0.8312, 0.5978, 0.2469], ["Y", 0.1406, 0.3226, 0.5511], ["O", 0.1783, 0.8517, 0.0717], ["O", 0.9111, 0.7344, 0.94], ["O", 0.5935, 0.2642, 0.1576], ["O", 0.2321, 0.1882, 0.4502], ["O", 0.747, 0.4642, 0.1295], ["O", 0.2868, 0.0837, 0.2291], ["O", 0.4684, 0.7885, 0.2597], ["O", 0.9292, 0.9995, 0.0614], ["O", 0.146, 0.076, 0.924], ["Y", 0.1099, 0.0196, 0.1202], ["Nd", 0.3729, 0.3207, 0.789], ["Nd", 0.6479, 0.2972, 0.9729], ["Y", 0.3452, 0.4647, 0.0492], ["O", 0.4407, 0.8929, 0.9832], ["O", 0.4876, 0.4454, 0.6532], ["O", 0.7637, 0.0851, 0.4937], ["O", 0.955, 0.2127, 0.7994], ["O", 0.7361, 0.4381, 0.8655], ["O", 0.3553, 0.3249, 0.1692], ["Nd", 0.2596, 0.893, 0.8959], ["Nd", 0.0752, 0.2744, 0.9447], ["O", 0.3915, 0.9535, 0.7424], ["Nd", 0.9092, 0.3122, 0.1817], ["Y", 0.185, 0.7887, 0.5732], ["Y", 0.73, 0.8098, 0.8179], ["Y", 0.8506, 0.3685, 0.7382], ["O", 0.6519, 0.9509, 0.6939], ["O", 0.8118, 0.7624, 0.4255], ["O", 0.5649, 0.3261, 0.3913], ["O", 0.1758, 0.7035, 0.3869]]}, "run_times": ["r²SCAN and HSE06 on the channel in our DFT code, 2 runs (3 to 12 atoms): 24 to 45 s each on 16 vCPUs (AMD EPYC, Intel Xeon).", "melt, quench and vibrations of the glass with PET-MAD, 6 runs (100 atoms): 1,949 to 3,194 s each on 4 vCPUs (AMD EPYC).", "r²SCAN relaxation of the glass in our DFT code, 6 runs (100 atoms): 125 to 705 s each on 16 vCPUs (AMD EPYC).", "levels of the glass in our DFT code, once with HSE06 and twice with dielectric-dependent PBE0, 6 runs (100 atoms): 237 to 841 s each on 16 vCPUs (AMD EPYC, Intel Xeon).", "melt and quench of the film with PET-MAD, 16 runs (127 atoms): 1,577 to 3,429 s each on 4 vCPUs (AMD EPYC).", "relaxation of the sheet on the film with PET-MAD and D3, 16 runs (163 atoms): 368 to 1,013 s each on 4 vCPUs (AMD EPYC).", "r²SCAN+rVV10 relaxation of the stack in our DFT code, 16 runs (163 atoms): 98 to 196 s each on 16 vCPUs (AMD EPYC, Intel Xeon)."]}